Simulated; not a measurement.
{"formula": "BP4S3Br3", "space_group": "P2_1/m", "property": "spin–orbit splittings at the band edges", "method": {"name": "r²SCAN with spin–orbit coupling", "program": "dft", "known_error": "In our tests on 11 semiconductors with no atom heavier than tellurium, r²SCAN's split-off energies were typically 5% under the measured ones (in Carrier and Wei, arXiv:cond-mat/0403409), while its gaps are usually too narrow, and its spin splittings have had only one test against measurement (Sakano et al., arXiv:1205.3005)."}, "notes": ["The bands, and so the gap, were made self-consistent with spin–orbit coupling, with no atom moved.", "The crystal has an inversion, which with time reversal keeps every level twofold, so no band's spins are split.", "Coordinates of k are in the reciprocal axes of the conventional cell.", "The remaining notes are on the crystal's structure and ground state.", "In a crystal of molecules, the gap in r²SCAN+rVV10 was typically 35 to 45% narrower than by G₀W₀ in our tests."], "values": {"r²SCAN_gap_without_the_coupling_eV": 2.79, "r²SCAN_gap_with_the_coupling_eV": 2.78, "valence_top_at": "zone-boundary point k = (0, 0, 0.5)", "conduction_bottom_at": "near k = (0.27, 0, −0.6)", "valence_spin_splitting_meV": 0, "valence_spin_splitting_coefficient_α_eV_Å": 0, "conduction_spin_splitting_meV": 0, "conduction_spin_splitting_coefficient_α_eV_Å": 0}, "structure": {"cell": {"a": 6.26, "b": 10.548, "c": 8.838, "beta": 108.37}, "sites": [["B", "2e", 0.1819, 0.25, 0.2813], ["P", "2e", 0.1271, 0.25, 0.8371], ["P", "2e", 0.2481, 0.25, 0.5169], ["P", "4f", 0.4521, 0.1424, 0.8671], ["S", "2e", 0.9634, 0.25, 0.5897], ["S", "4f", 0.4326, 0.0946, 0.6321], ["Br", "2e", 0.4818, 0.25, 0.2418], ["Br", "4f", 0.0095, 0.0914, 0.2015]], "relaxed_in": "r²SCAN+rVV10", "starting_structure": "a calculated one from the Materials Project"}, "ground_state": {"method": "r²SCAN+rVV10", "program": "dft", "energy_above_hull_meV_per_atom": 9, "magnetic_order": "none"}, "notes_on_the_results": {"notes": ["Without the coupling, neither edge is a threefold level that lies clear of the other bands, so no split-off energy is given."]}, "run_times": {"this_property": ["r²SCAN single point (22 atoms, 20 k-points): 12 s on 4 vCPUs (AMD EPYC).", "r²SCAN single point (22 atoms, 72 k-points): 9 s on 16 vCPUs (AMD EPYC).", "r²SCAN single point with band energies, 2 runs (22 atoms, 20 k-points): 13 s (bands at 32 k-points) and 14 s (bands at 75 k-points) on 16 vCPUs (AMD EPYC).", "r²SCAN single point with band energies (22 atoms, 20 k-points, bands at 10 k-points): 13 s on 4 vCPUs (AMD EPYC).", "r²SCAN+SOC single point with band energies (22 atoms, 20 k-points, with a search for the band edges over many further k-points): 18 s on 16 vCPUs (AMD EPYC).", "Together these used 16 vCPU-minutes."]}}